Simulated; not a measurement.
{"series": "B on Ga's site in different crystals", "what_changes": "the host, in order of its band gap", "about": "These values are gathered from the members' own records, and the series may have further members that aren't given here. A pair of members is compared in the methods that have both. The methods disagree on it if two put it in opposite orders, each by more than any stated margin, and it's otherwise too close to tell if one is within that margin. Signs are counted likewise. A percentage is null where the mean size is within the margin. Agreement between methods doesn't show that they're right.", "quantities": [{"quantity": "the donor level, at which it stops being positive, in eV below the conduction-band bottom", "methods_and_checks": ["Each member is one guest atom in a supercell at one k-point, corrected for the cell's size, and usually by a larger cell in r²SCAN, which in narrow gaps has four. With VASP its structures were searched for in PBEsol and relaxed in r²SCAN, with rVV10 where that is named. The hybrids HSE06 and DD-RSH-CAM, in our DFT code, start mainly from those and from each other's, and r²SCAN's levels are set against HSE06's band edges, so the three aren't independent. Spin–orbit coupling is left out. Where an element has several sites, members may be on different ones. A value that isn't settled is left out, and the members' own records have further doubts. On 104 measured levels r²SCAN was 14% of the gap off on average, which passed our mark. It missed on 3d metals on a site and in Ge. On 105 measured levels HSE06 was 13% of the gap off on average, which passed our mark. It missed on 3d metals on a site, on interstitials and in Ge. On 98 measured levels DD-RSH-CAM was 16% of the gap off on average, which passed our mark. It missed on 3d metals on a site, on interstitials, in Ge, on single acceptors, on interstitial hydrogen and on 3d metals. The tests of the method as it's run here weren't blind: the calculation, and our rules for which values count, were refined after results on those cases had been seen, though nothing was fitted to them. In earlier blind tests against measurement, all three passed our mark on hydrogen and missed it on single donors, and r²SCAN passed it on 3d metals and missed it on single acceptors. A level in the gap is never negative, so the tally of signs says nothing here."], "members": [{"member": "GaSb (F-43m)", "note": "None was found in each method."}, {"member": "GaAlSb2 (P-4m2)", "note": "None was found in each method."}, {"member": "GaAs (F-43m)", "note": "None was found in each method."}, {"member": "Ga7AlAs8 (F-43m)", "note": "None was found in each method."}, {"member": "Ga3AlAs4 (P-43m)", "note": "None was found in each method."}, {"member": "GaAlAs2 (P-4m2)", "note": "None was found in each method."}, {"member": "ZnInGaO4 (R3m)", "note": "It rests on a trapped carrier's orbital in r²SCAN.", "r²SCAN": 1.79, "HSE06": 1.99, "DD-RSH-CAM": 2.02}, {"member": "GaP (F-43m)", "note": "None was found in each method."}, {"member": "Ga3AlP4 (P-43m)", "note": "None was found in each method."}, {"member": "GaAl3P4 (P-43m)", "note": "None was found in each method."}, {"member": "GaN (P6_3mc)", "note": "It rests on a trapped carrier's orbital in r²SCAN.", "r²SCAN": 3.1, "HSE06": 3.05, "DD-RSH-CAM": 2.89}, {"member": "Ga2O3 (C2/m)", "note": "It rests on a trapped carrier's orbital in r²SCAN.", "r²SCAN": 3.04, "HSE06": 3.35, "DD-RSH-CAM": 3.54}, {"member": "Ga2O3 (R-3c)", "note": "It rests on a trapped carrier's orbital in r²SCAN. It isn't settled in HSE06.", "r²SCAN": 3.23, "DD-RSH-CAM": 3.89}, {"member": "GaAl7N8 (Cm)", "note": "It rests on a trapped carrier's orbital in r²SCAN.", "r²SCAN": 4.44, "HSE06": 4.74, "DD-RSH-CAM": 4.71}], "agreement": {"margin": 0.05, "all methods": {"on_each_member's_sign": {"agree": 5, "disagree": 0}, "on_each_pair's_order": {"agree": 9, "disagree": 1}}, "DD-RSH-CAM against r²SCAN": {"on_each_member's_sign": {"agree": 5, "disagree": 0}, "on_each_pair's_order": {"agree": 9, "disagree": 1}, "mean_difference": 0.29, "mean_absolute_difference_as_percent_of_the_mean_size": 12.0, "mean_absolute_difference_in_changes_between_members_as_percent_of_their_mean_size": 36.6}, "HSE06 against r²SCAN": {"on_each_member's_sign": {"agree": 4, "disagree": 0}, "on_each_pair's_order": {"agree": 5, "disagree": 1}, "mean_difference": 0.19, "mean_absolute_difference_as_percent_of_the_mean_size": 7.0, "mean_absolute_difference_in_changes_between_members_as_percent_of_their_mean_size": 14.7}}}, {"quantity": "formation energy from the elements at 0 K, with the Fermi level in mid-gap, in eV", "methods_and_checks": ["The guest comes from its element at 0 K, and any atom that it replaces returns to its own, so no compound limits their chemical potentials. The Fermi level is in the middle of HSE06's gap, and each method has its own lowest charge there. The elements have r²SCAN's structures and magnetic orders in each method, but for weak moments and moves worth under 0.05 eV, and any change that r²SCAN found in a larger supercell is added in each. Unless it's noted otherwise, the r²SCAN and rev-vdW-DF2 values are VASP's, shifted by our DFT code's difference from it on single points in r²SCAN. The HSE06 value comes from the same code and supercells as its levels, with no dispersion forces. The rev-vdW-DF2 value comes from single points in VASP on r²SCAN's structures and spins, at each charge within 0.5 eV of the lowest in r²SCAN. HSE06's and rev-vdW-DF2's formation energies haven't been checked against measurements."], "members": [{"member": "GaSb (F-43m)", "r²SCAN+rVV10": 1.82, "HSE06": 1.84, "rev-vdW-DF2": 1.52}, {"member": "GaAlSb2 (P-4m2)", "r²SCAN+rVV10": 1.89, "HSE06": 1.93, "rev-vdW-DF2": 1.6}, {"member": "GaAs (F-43m)", "r²SCAN": 1.73, "HSE06": 1.71, "rev-vdW-DF2": 1.34}, {"member": "Ga7AlAs8 (F-43m)", "r²SCAN": 1.73, "HSE06": 1.7, "rev-vdW-DF2": 1.33}, {"member": "Ga3AlAs4 (P-43m)", "r²SCAN": 1.75, "HSE06": 1.72, "rev-vdW-DF2": 1.36}, {"member": "GaAlAs2 (P-4m2)", "r²SCAN": 1.8, "HSE06": 1.78, "rev-vdW-DF2": 1.41}, {"member": "ZnInGaO4 (R3m)", "r²SCAN": 0.79, "HSE06": 0.74, "rev-vdW-DF2": 0.29}, {"member": "GaP (F-43m)", "r²SCAN": 1.35, "HSE06": 1.33, "rev-vdW-DF2": 1.01}, {"member": "Ga3AlP4 (P-43m)", "r²SCAN": 1.4, "HSE06": 1.37, "rev-vdW-DF2": 1.04}, {"member": "GaAl3P4 (P-43m)", "r²SCAN": 1.54, "HSE06": 1.53, "rev-vdW-DF2": 1.19}, {"member": "GaN (P6_3mc)", "r²SCAN": 0.6, "HSE06": 0.58, "rev-vdW-DF2": 0.14}, {"member": "Ga2O3 (C2/m)", "r²SCAN": -0.22, "HSE06": -0.35, "rev-vdW-DF2": -0.48}, {"member": "Ga2O3 (R-3c)", "r²SCAN": 0.39, "HSE06": 0.26, "rev-vdW-DF2": 0.08}, {"member": "GaAl7N8 (Cm)", "r²SCAN": 0.59, "HSE06": 0.54, "rev-vdW-DF2": 0.12}], "agreement": {"margin": 0.1, "all methods": {"on_each_member's_sign": {"agree": 13, "disagree": 0, "too_close_to_tell": 1}, "on_each_pair's_order": {"agree": 79, "disagree": 0, "too_close_to_tell": 12}}, "rev-vdW-DF2 against HSE06": {"on_each_member's_sign": {"agree": 13, "disagree": 0, "too_close_to_tell": 1}, "on_each_pair's_order": {"agree": 79, "disagree": 0, "too_close_to_tell": 12}, "mean_difference": -0.338, "mean_absolute_difference_as_percent_of_the_mean_size": 27.2, "mean_absolute_difference_in_changes_between_members_as_percent_of_their_mean_size": 11.9}, "r²SCAN against HSE06": {"on_each_member's_sign": {"agree": 12, "disagree": 0}, "on_each_pair's_order": {"agree": 58, "disagree": 0, "too_close_to_tell": 8}, "mean_difference": 0.045, "mean_absolute_difference_as_percent_of_the_mean_size": 4.0, "mean_absolute_difference_in_changes_between_members_as_percent_of_their_mean_size": 5.1}, "r²SCAN+rVV10 against HSE06": {"on_each_member's_sign": {"agree": 2, "disagree": 0}, "on_each_pair's_order": {"agree": 0, "disagree": 0, "too_close_to_tell": 1}, "mean_difference": -0.03, "mean_absolute_difference_as_percent_of_the_mean_size": 1.6, "mean_absolute_difference_in_changes_between_members_as_percent_of_their_mean_size": null}}}]}